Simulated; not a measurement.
{"formula": "LaScSe3", "space_group": "Pnma", "property": "orbital make-up of the electronic states", "method": {"name": "r²SCAN+rVV10, with Löwdin's projections of the states", "program": "our DFT code", "known_error": "In our tests on 61 crystals, our DFT code and VASP agreed within 0.05 eV on a centre and 1 point on a share nine times in ten, but another choice of orbitals often changes a share by 10 to 60% of itself, and typically moves a centre by 0.1 eV, or by 0.3 for an early metal's d and 0.7 for a metal's p."}, "notes": ["Our DFT code projects the states on free atoms' orbitals, made orthogonal by Löwdin's method, and our own script averages over energy, so counts and shares are approximate.", "A shell's centre is the mean energy of the middle 80% of its filled states, over all its element's atoms, and its marks are the means around their 10% and 90% points. Its count includes its share of the bonds, so a formally empty shell has one too.", "The shares of the highest filled and the lowest empty state are means over any states that are degenerate with them. Those within 0.3 eV can differ, since a flatter band nearby can outweigh that state.", "The rest of the states lies in shells that aren't named, such as most elements' outer s, or in no orbital, as between the atoms. Most metals' empty p shells aren't projected on, so their neighbours' counts and shares take in part of that weight.", "The d shells of La and Sc are wide enough to take in part of the neighbours' states, so their weight in the filled states can be too high.", "The f shell of La is empty in the free atom, so its count is mixed in from other states, and its weight in the filled states depends much on the projection.", "r²SCAN puts the empty f levels of La too low, so their share of the lowest empty states can be too high.", "These states are calculated without spin–orbit coupling, which would split Se 4p."], "caution": "The crystal's structure or ground state is in some doubt; see the notes after the results.", "structure": {"cell": {"a": 8.43, "b": 4.096, "c": 14.088}, "sites": [["La", "4c", 0.0862, 0.25, 0.1735], ["Sc", "4c", 0.3401, 0.25, 0.9469], ["Se", "4c", 0.19, 0.25, 0.784], ["Se", "4c", 0.3433, 0.25, 0.514], ["Se", "4c", 0.4784, 0.25, 0.1152]], "relaxed_in": "r²SCAN+rVV10", "starting_structure": "a calculated one from the Alexandria database"}, "values": {"filled_shells": {"La 5d": {"electrons_per_atom": 1.7, "centre_eV": null, "lower_mark_eV": null, "upper_mark_eV": -1.9}, "La 4f": {"electrons_per_atom": 0.2, "centre_eV": -2.08, "lower_mark_eV": -3.6, "upper_mark_eV": -0.9}, "Sc 3d": {"electrons_per_atom": 1.6, "centre_eV": null, "lower_mark_eV": null, "upper_mark_eV": -1.4}, "Se 4p": {"electrons_per_atom": 4.7, "centre_eV": -2.85, "lower_mark_eV": -4.4, "upper_mark_eV": -1.3}}, "shares_within_0.3_eV_of_the_valence_band_top_percent": {"Se 4p": 89, "Sc 3d": 4, "La 4f": 3, "La 5d": 2, "the rest": 4}, "shares_within_0.3_eV_of_the_conduction_band_bottom_percent": {"La 5d": 44, "Sc 3d": 41, "Se 4p": 4, "La 4f": 4, "the rest": 7}, "shares_of_the_highest_filled_state_percent": {"Se 4p": 89, "La 5d": 4, "La 4f": 2, "Sc 3d": 2, "the rest": 3}, "shares_of_the_lowest_empty_state_percent": {"La 5d": 47, "Sc 3d": 39, "Se 4p": 4, "La 4f": 2, "the rest": 7}}, "ground_state": {"method": "r²SCAN+rVV10", "program": "our DFT code", "energy_above_hull_meV_per_atom": 21, "magnetic_order": "none"}, "notes_on_the_results": {"notes": ["Part of La 5d lies far down, among the s bands, which pull its lower mark down to −11.6 eV, and can pull its centre too, which comes out at −3.87 eV, so neither is given as a value.", "Part of Sc 3d lies far down, among the s bands, which pull its lower mark down to −8.8 eV, and can pull its centre too, which comes out at −3.01 eV, so neither is given as a value.", "Energies are from the valence-band top, and states are counted down to −12 eV, or −17 for La 5d, Sc 3d and Se 4p. A shell may have gaps between its marks, so its centre is a mean and needn't be a level. Weight in a distant band can pull a mark far out, and the centre too.", "The remaining notes are on the crystal's structure and ground state.", "The crystal lies 21 meV per atom above another structure of this formula, one from our own calculations in space group Pnma too but with its atoms arranged differently.", "In r²SCAN+rVV10, a gap as narrow as this crystal's is often half the real one, or less."]}, "run_times": {"this_property": ["Our DFT code, r²SCAN+rVV10 single point with density of states (20 atoms, 84 k-points, 392-point k-mesh for the density of states): 76 s on 16 vCPUs (AMD EPYC)."]}}